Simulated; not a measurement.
{"formula": "SrCa2SnN", "space_group": "P4/mmm", "property": "orbital make-up of the electronic states", "method": {"name": "r²SCAN+rVV10, with Löwdin's projections of the states", "program": "our DFT code", "known_error": "In our tests on 61 crystals, our DFT code and VASP agreed within 0.05 eV on a centre and 1 point on a share nine times in ten, but another choice of orbitals often changes a share by 10 to 60% of itself, and typically moves a centre by 0.1 eV, or by 0.3 for an early metal's d and 0.7 for a metal's p."}, "notes": ["Our DFT code projects the states on free atoms' orbitals, made orthogonal by Löwdin's method, and our own script averages over energy, so counts and shares are approximate.", "A shell's centre is the mean energy of the middle 80% of its filled states, over all its element's atoms, and its marks are the means around their 10% and 90% points. Its count includes its share of the bonds, so a formally empty shell has one too.", "What a shell has below the lowest energy that is counted, as in the 2s bands of N, O and F, is left out, so its count can be short.", "Energies are from the Fermi level, and states are counted down to −12 eV, or −17 for Sn 5s. A shell may have gaps between its marks, so its centre is a mean and needn't be a level. Weight in a distant band can pull a mark far out, and the centre too.", "Densities of states are of both spins, and are converged to about 5%, except beside narrow peaks and in dips. Those at the Fermi level are averaged over about 0.1 eV, so beside a steep edge they take in its tail.", "The rest of the states lies in shells that aren't named, such as most elements' outer s, or in no orbital, as between the atoms. Most metals' empty p shells aren't projected on, so their neighbours' counts and shares take in part of that weight.", "The empty d shells of Sr and Ca are projected on for the shares, and not for the counts.", "The d shells of Sr and Ca are wide enough to take in part of the neighbours' states, so their weight at the Fermi level can be too high.", "These states are calculated without spin–orbit coupling, which would split Sn 5p."], "caution": "The crystal's structure or ground state is in some doubt; see the notes after the results.", "values": {"filled_shells": {"Sn 5s": {"electrons_per_atom": 1.7, "centre_eV": -6.38, "lower_mark_eV": -6.7, "upper_mark_eV": -5.5}, "Sn 5p": {"electrons_per_atom": 4.0, "centre_eV": -0.8, "lower_mark_eV": -2.0, "upper_mark_eV": -0.2}, "N 2p": {"electrons_per_atom": 4.9, "centre_eV": -1.17, "lower_mark_eV": -2.1, "upper_mark_eV": -0.5}}, "states_at_the_fermi_level_per_eV_per_atom": 0.6, "mean_states_per_eV_per_atom_in_ranges_from_the_fermi_level": {"−1.5 to 0 eV": 1.0, "−0.3 to 0 eV": 0.77, "0 to 0.3 eV": 0.43, "0 to 1.5 eV": 0.14}, "shares_at_the_fermi_level_percent": {"Sn 5p": 50, "Sr 4d": 18, "Ca 3d": 17, "N 2p": 12, "the rest": 3}, "states_at_the_fermi_level_per_eV_per_atom_of_its_element": {"Sr 4d": 0.55, "Ca 3d": 0.25, "Sn 5s": 0.008, "Sn 5p": 1.52, "N 2p": 0.35}}, "structure": {"cell": {"a": 4.879, "c": 5.219}, "sites": [["Sr", "1a", 0, 0, 0], ["Ca", "2e", 0, 0.5, 0.5], ["Sn", "1c", 0.5, 0.5, 0], ["N", "1b", 0, 0, 0.5]], "relaxed_in": "r²SCAN+rVV10", "starting_structure": "a calculated one from the Alexandria database"}, "ground_state": {"method": "r²SCAN+rVV10", "program": "our DFT code", "energy_above_hull_meV_per_atom": 27, "magnetic_order": "ferromagnetic", "kind_of_order_is_decided_in_this_method": false}, "notes_on_the_results": {"notes": ["Within 1.5 eV of the Fermi level the density of states, per eV and atom and averaged over about 0.1 eV, is highest (2.22) at −0.70 eV. It stays above half of that from −0.93 to −0.48 eV. Within 1.5 eV of the Fermi level it is lowest (0.005) at +1.20 eV.", "The remaining notes are on the crystal's structure and ground state.", "The magnetic order is undecided, since the lowest states are too close to rank with confidence. DFT often gives a metal weak moments that the real one lacks, so this one's may not be real."]}, "run_times": {"this_property": ["Our DFT code, r²SCAN+rVV10 single point with density of states, 6 runs (5 atoms, 2,548-point k-mesh for the density of states, spin-polarised): from 22 s (7×7×7 k-mesh) to 47 s (1,210 k-points) on 16 vCPUs (AMD EPYC), summing to 3.5 min.", "Of these, the runs added for the analysis of the shells (methods run: r²SCAN+rVV10) used 26 vCPU-minutes.", "Of these, the runs added for the analysis of the Fermi level (methods run: r²SCAN+rVV10) used 29 vCPU-minutes.", "A calculation may also rest on runs that weren't added for it."]}}